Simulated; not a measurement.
{"formula": "YAuSb", "space_group": "P3m1", "property": "orbital make-up of the electronic states", "method": {"name": "r²SCAN+rVV10, with Löwdin's projections of the states", "program": "our DFT code", "known_error": "In our tests on 61 crystals, our DFT code and VASP agreed within 0.05 eV on a centre and 1 point on a share nine times in ten, but another choice of orbitals often changes a share by 10 to 60% of itself, and typically moves a centre by 0.1 eV, or by 0.3 for an early metal's d and 0.7 for a metal's p."}, "notes": ["Our DFT code projects the states on free atoms' orbitals, made orthogonal by Löwdin's method, and our own script averages over energy, so counts and shares are approximate.", "A shell's centre is the mean energy of the middle 80% of its filled states, over all its element's atoms, and its marks are the means around their 10% and 90% points. Its count includes its share of the bonds, so a formally empty shell has one too.", "Energies are from the Fermi level, and states are counted down to −12 eV, or −17 for Y 4d, Sb 5s and Sb 5p. A shell may have gaps between its marks, so its centre is a mean and needn't be a level. Weight in a distant band can pull a mark far out, and the centre too.", "Densities of states are of both spins, and are converged to about 5%, except beside narrow peaks and in dips. Those at the Fermi level are averaged over about 0.1 eV, so beside a steep edge they take in its tail.", "The rest of the states lies in shells that aren't named, such as most elements' outer s, or in no orbital, as between the atoms. Most metals' empty p shells aren't projected on, so their neighbours' counts and shares take in part of that weight.", "The d shell of Y is wide enough to take in part of the neighbours' states, so its weight in the filled states and at the Fermi level can be too high.", "These states are calculated without spin–orbit coupling, which would split Au 5d and Sb 5p."], "caution": "The crystal's structure or ground state is in some doubt; see the notes after the results.", "values": {"filled_shells": {"Y 4d": {"electrons_per_atom": 2.1, "centre_eV": -2.73, "lower_mark_eV": -7.6, "upper_mark_eV": -0.4}, "Au 5d": {"electrons_per_atom": 9.6, "centre_eV": -5.36, "lower_mark_eV": -6.3, "upper_mark_eV": -4.0}, "Sb 5s": {"electrons_per_atom": 1.6, "centre_eV": -10.16, "lower_mark_eV": -11.1, "upper_mark_eV": -4.6}, "Sb 5p": {"electrons_per_atom": 3.8, "centre_eV": -3.46, "lower_mark_eV": -6.4, "upper_mark_eV": -1.2}}, "states_at_the_fermi_level_per_eV_per_atom": 0.44, "mean_states_per_eV_per_atom_in_ranges_from_the_fermi_level": {"−1.5 to 0 eV": 0.39, "−0.3 to 0 eV": 0.37, "0 to 0.3 eV": 0.47, "0 to 1.5 eV": 0.25}, "shares_at_the_fermi_level_percent": {"Y 4d": 61, "Sb 5p": 18, "Au 5d": 6, "Sb 5s": 1, "the rest": 14}, "states_at_the_fermi_level_per_eV_per_atom_of_its_element": {"Y 4d": 0.81, "Au 5d": 0.086, "Sb 5s": 0.011, "Sb 5p": 0.24}}, "structure": {"cell": {"a": 4.471, "c": 4.225}, "sites": [["Y", "1a", 0, 0, 0], ["Au", "1b", "1/3", "2/3", 0.3566], ["Sb", "1c", "2/3", "1/3", 0.5526]], "relaxed_in": "r²SCAN+rVV10", "starting_structure": "a calculated one from the Alexandria database"}, "ground_state": {"method": "r²SCAN+rVV10", "program": "our DFT code", "energy_above_hull_meV_per_atom": 101, "magnetic_order": "none"}, "notes_on_the_results": {"notes": ["Within 1.5 eV of the Fermi level the density of states, per eV and atom and averaged over about 0.1 eV, is highest (0.56) at −1.45 eV. Within 1.5 eV of the Fermi level it is lowest (0.039) at +1.15 eV.", "The remaining notes are on the crystal's structure and ground state.", "Another structure of this formula, one built by analogy in space group P6_3/mmc, lies 84 meV per atom below the crystal."]}, "run_times": {"this_property": ["Our DFT code, r²SCAN+rVV10 single point with density of states (3 atoms, 9×9×9 k-mesh, 4,624-point k-mesh for the density of states): 75 s on 4 vCPUs (Intel Xeon)."]}}